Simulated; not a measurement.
{"formula": "CaCoGa2", "space_group": "R-3m", "property": "magnetic ground state among collinear orders", "method": {"name": "r²SCAN", "program": "dft", "known_error": "On metals of V to Ni other than oxides and halides in our tests, it told rightly whether a magnet has a net moment or is an antiferromagnet in 82 of 96, made strong magnets' net moments 14% too large on average, and gave moments to 13 of 22 that have no magnetic order. Its competing phases and elements may have used any of our builds. Put on one zero, their energies agreed within 0.13 meV per atom in nine of ten, but about one magnetic run in fifty ended in another state."}, "notes": ["The moments are spins alone, and a site's is that within a sphere whose radius is about 0.4 of its atom's shortest bond.", "r²SCAN puts the magnetic metals Cr, Fe and Co too low in energy beside many of their compounds, so one that has been made can seem unstable, most of all where that element is among its competing phases.", "Plain r²SCAN's moments in the antiferromagnetic metals that we tested were about right where the measured ones are large, but 1 to 2 μB too high where those are about 2 μB or less. Plain r²SCAN also gives moments, small or large, to many metals that have no magnetic order."], "caution": "Some of these results are doubtful; see the notes after them.", "structure": {"cell": {"a": 4.08, "c": 15.737}, "sites": [["Ca", "3a", 0, 0, 0], ["Co", "3b", 0, 0, 0.5], ["Ga", "6c", 0, 0, 0.2031]], "relaxed_in": "r²SCAN", "starting_structure": "a calculated one from the Alexandria database"}, "values": {"magnetic_order": "antiferromagnetic", "kind_of_order_is_decided_in_this_method": true, "net_moment_μB_per_formula_unit": 0.0, "site_moments_μB": {"Co": [0.74, -0.74]}, "list_of_orders": [{"order": "spins opposed in 2/3 of the Co–Co pairs at 4.08 Å, 2/3 at 5.74 Å, 1/3 at 7.04 Å and 1/3 at 7.06 Å", "energy_meV_per_magnetic_atom": -8.2}, {"order": "the ground state's order (spins opposed in 2/3 of the Co–Co pairs at 4.08 Å, 2/3 at 5.74 Å, none at 7.04 Å and 2/3 at 7.06 Å)", "energy_meV_per_magnetic_atom": -5.1}, {"order": "spins opposed in 2/3 of the Co–Co pairs at 4.08 Å, 1/3 at 5.74 Å, all at 7.04 Å and 2/3 at 7.06 Å", "energy_meV_per_magnetic_atom": -4.5}, {"order": "no moments", "energy_meV_per_magnetic_atom": 0}]}, "ground_state": {"method": "r²SCAN", "program": "dft", "energy_above_hull_meV_per_atom": 145}, "notes_on_the_results": {"notes": ["By their coarse meshes of k-points, the list's energies can be several meV off.", "Another structure of this formula, one built by analogy with a form of CaNiGa₂, in space group Cmcm, lies 18 meV per atom below the crystal.", "Spins are opposed in 2/3 of the Co–Co pairs at 4.08 Å and in 2/3 at 5.75 Å. The spins form alternating (012) layers, 3.2 Å apart. Only some starts reach its moments, and DFT often gives such a metal moments that the real one lacks, so this one's may not be real.", "This is the lowest state found from eight collinear starts. The list's distances and energies, per Co, are from rougher runs with fewer k-points, on the structure relaxed from parallel spins. With the two compared states relaxed and with the full k-points, this state lies 5.0 meV per Co below the state without moments. The order that is lowest in the list ends 1.4 meV per Co above this one.", "By our own fit to the orders' energies, the couplings compete. So a non-collinear order, which this search leaves out, may be lower."]}}